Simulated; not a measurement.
{"material": "Na3B20", "space_group": "Cmmm (65)", "method": "Plane-wave PAW DFT in our DFT code, on a perfect, fully ordered crystal, which may really be disordered, or stable only at another pressure or temperature. The main method, r²SCAN, relaxed it at 0 K within its space group, and searched its primitive cell for a lower electronic or magnetic state. Its Fermi surface is in r²SCAN, PBEsol, LAK (the meta-GGA of Lebeda, Aschebrock and Kümmel) and HSE06, all from that structure and any moments, with no further search. Spin–orbit coupling is left out unless it's named. The interpolated bands were cut into sheets at a row of energies, for a thermal mean at 295 K, and Chambers's formula was summed over the electrons' semiclassical orbits on them, without magnetic breakdown. Except in any section on phonons, the scattering isn't calculated. Every state is assumed to have either the same mean free path λ or the same relaxation time, whose size then cancels from the weak-field Hall coefficient.", "definitions": "The Hall tensor R is that of E = (R B) × J, and is negative for electrons. Its mean is a third of its trace. The Hall density is 1/|eR|, from that mean, and counts the carriers only for a single round pocket. ρλ is the resistivity times an equal path, and its mean is that of the mean conductivity. The Hall mobility is the size of the mean R over the mean resistivity, so in an anisotropic metal it mixes directions. It's left out where the anisotropy is extreme, or puts it above the mobility for every choice of axes. The ballistic conductance is per area of the named plane. x lies along a, y in the plane of a and b, and z at right angles to both.", "tests": "Our tests, as shares of a Hall tensor's largest component (or of 0.5e-10 m³/C, if that is more), for assumed scattering: in the main method, finer meshes and sheets moved about 4,000 metals' tensors at 0 K by a median 0.3%, about one in 100 by over 10%, and the worst by 56%. Our own sum over the triangles stands in for the orbits where the usual sheets failed, where ρλ differs over tenfold between directions, or where the tensors at 0 and 295 K lie very far apart. In PBEsol, VASP with BoltzTraP2 repeated 131 cells of up to 8 atoms within a median 2.5% for equal paths and 5% for equal times, though a tenth were over about 20% off, and the worst 73%. The finer settings moved the mean transverse magnetoresistance at 100 T nm by a median 0.3% of itself and up to 20%, where it's over 0.001%. HSE06's k-mesh is twice as coarse as the others', and neither it nor the phonons' meshes were tested.", "lab_check": "Our Hall coefficients missed their lab check, which was fixed beforehand for equal paths. In 15 nonmagnetic compounds at room temperature, two of them silicides and none an aluminide, the main method's differed from the measured ones by a median 59%, with one sign wrong, and 5 of 14 elements' signs were wrong too. For equal times the compounds' differed by 57%, with no sign wrong. With the phonons' own scattering they differed by 39%, with no sign wrong, in the 14 that gave a value. Most of the measurements are of films or were read off figures, and three doubtful ones were left out. Other studies of three of our worst misses, which we looked for only afterwards, differ from those used by up to tenfold and lie nearer to ours, so these figures may overstate our errors up to twofold.", "doubts": ["Some of these results are doubtful; see the notes after them."], "with_the_phonons'_scattering": "Its phonons weren't calculated, so its stability is unchecked too.", "Hall_coefficient_at_295_K_for_assumed_scattering_1e-10_m3_C": {"r²SCAN": {"equal_mean_free_paths": {"field along a": 35.0, "field along b": 9.71, "field along c": -1.19, "mean": 14.5}, "equal_relaxation_times": {"field along a": 23.5, "field along b": 5.31, "field along c": 12.0, "mean": 13.6}}, "PBEsol": {"equal_mean_free_paths": {"field along a": 34.7, "field along b": 9.57, "field along c": -0.966, "mean": 14.4}, "equal_relaxation_times": {"field along a": 23.1, "field along b": 5.2, "field along c": 12.2, "mean": 13.5}}, "LAK": {"equal_mean_free_paths": {"field along a": 35.1, "field along b": 9.73, "field along c": -1.36, "mean": 14.5}, "equal_relaxation_times": {"field along a": 23.0, "field along b": 5.17, "field along c": 12.1, "mean": 13.4}}, "HSE06": {"equal_mean_free_paths": {"field along a": 40.9, "field along b": 11.2, "field along c": -1.64, "mean": 16.8}, "equal_relaxation_times": {"field along a": 23.5, "field along b": 5.1, "field along c": 12.0, "mean": 13.6}}}, "its_mean_for_equal_paths": {"sign": "All 4 methods with a value have it positive, though they share that assumption.", "range_across_methods_1e-10_m3_C": 2.4, "as_percent_of_their_mean_size": 16.0}, "from_that_mean": {"r²SCAN": {"sign": "as of holes", "Hall_density_1e22_per_cm3": 0.43, "Hall_density_per_atom": 0.0408, "Hall_mobility_for_each_nm_of_path_cm2_V_s": 3.95}, "PBEsol": {"sign": "as of holes", "Hall_density_1e22_per_cm3": 0.432, "Hall_density_per_atom": 0.041, "Hall_mobility_for_each_nm_of_path_cm2_V_s": 3.92}, "LAK": {"sign": "as of holes", "Hall_density_1e22_per_cm3": 0.431, "Hall_density_per_atom": 0.0408, "Hall_mobility_for_each_nm_of_path_cm2_V_s": 3.92}, "HSE06": {"sign": "as of holes", "Hall_density_1e22_per_cm3": 0.371, "Hall_density_per_atom": 0.0351, "Hall_mobility_for_each_nm_of_path_cm2_V_s": 4.33}}, "by_band_in_r²SCAN_for_equal_paths": {"about": "The bands near the Fermi level, upwards in energy, but for those with next to no part. Two that a screw axis sticks together on a face of the zone count as one.", "bands": [{"percent_of_the_conductivity": 1.3, "part_of_the_mean_Hall_coefficient_1e-10_m3_C": 1.58}, {"percent_of_the_conductivity": 27.0, "part_of_the_mean_Hall_coefficient_1e-10_m3_C": 11.0}, {"percent_of_the_conductivity": 71.6, "part_of_the_mean_Hall_coefficient_1e-10_m3_C": 1.89}]}, "magnetoresistance": {"about": "The rise of the resistivity in a field, in % and to no finer than 0.001, for equal paths. It depends only on the field times the path. A mean is over fields and currents along x, y and z. These values have no lab check.", "transverse_mean": {"r²SCAN": {"100 T nm": 1.8, "1000 T nm": 45.0}, "PBEsol": {"100 T nm": 1.8, "1000 T nm": 45.0}, "LAK": {"100 T nm": 1.8, "1000 T nm": 45.0}, "HSE06": {"100 T nm": 1.8, "1000 T nm": 47.0}}, "longitudinal_mean": {"r²SCAN": {"100 T nm": 0.43, "1000 T nm": 8.3}, "PBEsol": {"100 T nm": 0.43, "1000 T nm": 8.1}, "LAK": {"100 T nm": 0.43, "1000 T nm": 8.4}, "HSE06": {"100 T nm": 0.49, "1000 T nm": 9.6}}, "in_r²SCAN_at_100_T_nm": {"field along x": {"current along x": 0.35, "current along y": 0.91, "current along z": 0.92}, "field along y": {"current along x": 2.1, "current along y": 0.5, "current along z": 2.7}, "field along z": {"current along x": 1.3, "current along y": 2.9, "current along z": 0.45}}}, "Fermi_surface": {"r²SCAN": {"rho_lambda_1e-16_ohm_m2": {"along a": 22.8, "along b": 63.8, "along c": 44.9, "mean": 36.7}, "mean_speed_1e5_m_s": 6.86, "ballistic_conductance_1e15_S_m2": {"(001)": 0.145, "(100)": 0.271, "(010)": 0.151, "(110)": 0.26, "(101)": 0.233, "(011)": 0.151, "(111)": 0.23}}, "PBEsol": {"rho_lambda_1e-16_ohm_m2": {"along a": 22.9, "along b": 65.4, "along c": 44.5, "mean": 36.8}, "mean_speed_1e5_m_s": 6.42, "ballistic_conductance_1e15_S_m2": {"(001)": 0.145, "(100)": 0.27, "(010)": 0.148, "(110)": 0.259, "(101)": 0.233, "(011)": 0.151, "(111)": 0.23}}, "LAK": {"rho_lambda_1e-16_ohm_m2": {"along a": 22.9, "along b": 65.1, "along c": 45.1, "mean": 36.9}, "mean_speed_1e5_m_s": 6.88, "ballistic_conductance_1e15_S_m2": {"(001)": 0.143, "(100)": 0.269, "(010)": 0.149, "(110)": 0.259, "(101)": 0.232, "(011)": 0.15, "(111)": 0.229}}, "HSE06": {"rho_lambda_1e-16_ohm_m2": {"along a": 22.8, "along b": 78.7, "along c": 48.7, "mean": 38.9}, "mean_speed_1e5_m_s": 7.53, "ballistic_conductance_1e15_S_m2": {"(001)": 0.132, "(100)": 0.264, "(010)": 0.131, "(110)": 0.254, "(101)": 0.223, "(011)": 0.137, "(111)": 0.22}}}, "at_0_K": {"Hall_coefficient_1e-10_m3_C": {"r²SCAN": {"equal_mean_free_paths": {"field along a": 34.5, "field along b": 9.69, "field along c": -2.02, "mean": 14.1}, "equal_relaxation_times": {"field along a": 24.1, "field along b": 5.43, "field along c": 11.7, "mean": 13.7}}}, "largest_change_of_a_component_with_finer_meshes_and_sheets_in_r²SCAN": {"equal_mean_free_paths": {"1e-10_m3_C": 0.16, "percent_of_the_largest_component": 0.5}, "equal_relaxation_times": {"1e-10_m3_C": 0.084, "percent_of_the_largest_component": 0.4}}}, "copper_calculated_likewise": {"Hall_coefficient_at_295_K_1e-10_m3_C": {"with_the_phonons'_scattering": {"r²SCAN": -0.399, "PBEsol": -0.389, "RPBE": -0.477}, "equal_mean_free_paths": {"r²SCAN": -0.357, "PBEsol": -0.358, "LAK": -0.35, "HSE06": -0.375}, "equal_relaxation_times": {"r²SCAN": -0.452, "PBEsol": -0.453, "LAK": -0.444, "HSE06": -0.472}}, "transverse_magnetoresistance_at_100_T_nm_percent": {"r²SCAN": 0.027, "PBEsol": 0.027, "LAK": 0.027, "HSE06": 0.028}}, "structure_in_r²SCAN": {"conventional_cell": {"lengths_A": [5.6764, 18.6217, 4.1274], "angles_deg": [90.0, 90.0, 90.0]}, "primitive_vectors_A": [[2.8382, -9.3108, 0.0], [2.8382, 9.3108, 0.0], [0.0, 0.0, 4.1274]], "fractional_sites": [["Na", 0.0, 0.0, 0.0], ["Na", 0.6362, 0.3638, 0.0], ["Na", 0.3638, 0.6362, 0.0], ["B", 0.7441, 0.2559, 0.5], ["B", 0.2559, 0.7441, 0.5], ["B", 0.5, 0.5, 0.2011], ["B", 0.5, 0.5, 0.7989], ["B", 0.826, 0.174, 0.208], ["B", 0.174, 0.826, 0.208], ["B", 0.826, 0.174, 0.792], ["B", 0.174, 0.826, 0.792], ["B", 0.0347, 0.2653, 0.5], ["B", 0.9653, 0.7347, 0.5], ["B", 0.7347, 0.9653, 0.5], ["B", 0.2653, 0.0347, 0.5], ["B", 0.7027, 0.6088, 0.5], ["B", 0.2973, 0.3912, 0.5], ["B", 0.3912, 0.2973, 0.5], ["B", 0.6088, 0.7027, 0.5], ["B", 0.0265, 0.4313, 0.5], ["B", 0.9735, 0.5687, 0.5], ["B", 0.5687, 0.9735, 0.5], ["B", 0.4313, 0.0265, 0.5]]}, "notes_on_the_results": {"doubts": ["For a field along at least one axis, the Hall coefficient's sign depends on the scattering.", "In r²SCAN its ρλ differs 2.8-fold between directions, so a polycrystal's Hall coefficient can lie far from this mean."]}, "run_times": ["r²SCAN relaxation of the crystal, with a search for lower electronic states, in our DFT code (23 atoms): 458 s on 32 vCPUs (Intel Xeon).", "r²SCAN Fermi sheets at 295 K, with their orbits in a magnetic field, in our DFT code (23 atoms): 258 s on 16 vCPUs (Intel Xeon).", "r²SCAN Fermi sheets at 0 K, with their orbits in a magnetic field, in our DFT code, 2 runs (23 atoms): 58 s each on 16 vCPUs (AMD EPYC, Intel Xeon).", "PBEsol Fermi sheets at 295 K, with their orbits in a magnetic field, in our DFT code (23 atoms): 197 s on 16 vCPUs (Intel Xeon).", "LAK Fermi sheets at 295 K, with their orbits in a magnetic field, in our DFT code (23 atoms): 277 s on 16 vCPUs (Intel Xeon).", "HSE06 Fermi sheets at 295 K, with their orbits in a magnetic field, in our DFT code (23 atoms): 350 s on 16 vCPUs (Intel Xeon)."]}